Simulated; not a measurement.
{"formula": "Ga3Al2P3S3", "space_group": "Pmm2", "property": "point defect", "of": {"defect": "F on S's site", "site": ["S", "1b", 0, 0.5, 0.2175]}, "method": {"name": "HSE06 supercell at one k-point, with the atoms held where r²SCAN left them after a search in PBEsol, and corrected for its size", "program": "VASP 6.6.1, with our DFT code for the band gap and the permittivities, and pydefect 0.10.1 for the correction"}, "notes": ["Charges from +1 to −1 were calculated, in a supercell of 66 atoms whose images lie 10.8 Å apart. There, at one mean-value k-point, away from Γ, VASP relaxed eleven defect structures with PBEsol, and then, with r²SCAN, the best at each charge that the defect held. A relaxation stops, often at its first step in the second functional, once it is predicted to gain under 4 meV more in the first or 8 meV in the second, and that gain is counted. One that runs out of steps may have up to 50 meV left. The size correction (after Kumagai and Oba) uses a static permittivity of 8.6 to 10.1 by axis. Of two sites it is on the one that is lowest at a charge of +1, by 1.39 eV in PBEsol. Its other charges were started only there, and on another site its levels may differ.", "Only the nearest neighbours are listed, so longer bonds may be left out.", "The remaining notes are on the crystal's structure and ground state.", "The gap in r²SCAN is typically 20 to 30% too narrow, by our tests."], "caution": "Some of these results are doubtful; see the notes after them.", "values": {"host_band_gap_eV": 2.67}, "structure": {"cell": {"a": 3.784, "b": 11.364, "c": 5.423}, "sites": [["Ga", "1a", 0, 0, 0], ["Ga", "2h", 0.5, 0.1678, 0.492], ["Al", "2g", 0, 0.344, 0.9824], ["P", "1c", 0.5, 0, 0.7445], ["P", "2g", 0, 0.1737, 0.2393], ["S", "1b", 0, 0.5, 0.2175], ["S", "2h", 0.5, 0.3362, 0.7348]], "relaxed_in": "r²SCAN", "starting_structure": "a calculated one, made by putting other elements into a structure from the Materials Project or the Crystallography Open Database and relaxing it with the learned potential PET-OMat"}, "ground_state": {"method": "r²SCAN", "program": "our DFT code", "energy_above_hull_meV_per_atom": 37, "magnetic_order": "none"}, "notes_on_the_results": {"notes": ["VASP then ran HSE06 on three of the defect's structures and on the perfect cell, with the atoms held. Those are the states that were stable in r²SCAN or might become so, and the hybrid hasn't tested any other charge. The valence-band top is the perfect cell's highest level, moved by r²SCAN's step from its k-point to the true top, and the gap of 2.7 eV is HSE06's by our DFT code.", "As the Fermi level rises through the gap, the defect's charge seems to go from +1 to −1. (+1/−1) isn't settled: at a charge of 0, the study in r²SCAN, with self-interaction taken out, traps its electron, and the hybrid binds it less than that study does, and by under 0.6 eV if at all, on a structure from that study. Whatever that state's energy, the charges +1 and −1 cross 2.38 eV above the valence-band top and 0.29 eV below the conduction-band bottom, so the donor level is at least that deep. The charge of −1 may not be stable at all, since the state at a charge of 0 may lie lower.", "Counting from the valence-band top, the study from r²SCAN's energies, in the same gap, has (+1/0) at 2.24 eV; (0/−1) at 2.38 eV. That study's energy at a charge of 0 isn't plain r²SCAN's, whose self-interaction tends to spread a carrier. The trapped electron's energy is taken from its orbital, as calculated in the same structure without that carrier. Not all of that study's levels are settled.", "At a charge of +1, it has 2 Al at 1.86 Å, where S had 2 Al at 2.18 Å, and lies 0.9 Å off the site. At a charge of −1, it has 1 Al at 1.69 Å, where S had 2 Al at 2.18 Å (of which 1 Al is now 3.13 Å away), and lies 1.2 Å off the site.", "With self-interaction taken out, the study in r²SCAN traps an electron 0.43 eV from the conduction-band bottom, at a charge of 0. Methods can differ by half an eV or more on such a carrier, even on one structure.", "These further numbers aren't settled. A state at a charge of 0 isn't counted, since a carrier is bound less than in r²SCAN with its self-interaction taken out. If it is counted, then by HSE06's own states, at +1, 0 and −1, the metastable (+1/0) lies 0.07 eV below the conduction-band bottom. The energy of so spread an electron depends on the cell. At its one k-point, the perfect crystal's lowest empty level lies 0.45 eV above the conduction-band bottom, and the electron gains up to 0.09 eV by exchange with itself.", "HSE06 often makes so wide a gap too narrow, by a few tenths of an eV or, in the widest, by over 2 eV, so levels may lie further from one edge or both than is given, and one just inside the true gap may be missed."], "on_the_method": {"known_error": "Twenty donors' levels were 0.13 eV from measured ones on average, but the eight deeper than 0.1 eV were 0.3 off and the worst 1.2."}}, "run_times": {"this_property": ["Our DFT code, r²SCAN single point (11 atoms, 40 k-points): 10 s on 4 vCPUs (Intel Xeon).", "Our DFT code, HSE06 single point with band energies (11 atoms, 36 k-points, bands at 4 k-points): 73 s on 16 vCPUs (Intel Xeon).", "Our DFT code, r²SCAN single point with band energies (11 atoms, 96 k-points, bands at 4 k-points): 18 s on 4 vCPUs (Intel Xeon).", "Our DFT code, r²SCAN DFPT Γ-point phonons, permittivity and Born charges with their ground state (11 atoms, 64 k-points, further k-points of its own for the field's response): 59 s on 16 vCPUs (Intel Xeon).", "pydefect, finite-size charge corrections, 15 runs: 2 to 4 s each on 4 vCPUs (AMD EPYC), summing to 42 s.", "Its runs, timed or not, include those on the perfect crystal, and the semilocal search for the defect's structures."]}}